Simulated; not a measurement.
{"formula": "CuCo(PO4)2", "space_group": "P2_1/m", "property": "magnetic ground state among collinear orders", "method": {"name": "r²SCAN+U (U = 2.3 eV on Co)", "program": "dft", "known_error": "On oxides and halides with a U in our tests, it told rightly whether a magnet has a net moment or is an antiferromagnet in 158 of 184, missed measured ordered moments by 0.3 μB on average, and gave an order to 10 of 11 that really have none. Its competing phases and elements may have used one too. Put on one zero, their energies agreed within 0.13 meV per atom in nine of ten, but about one magnetic run in fifty ended in another state."}, "notes": ["The moments are spins alone, and a site's is that within a sphere whose radius is about 0.4 of its atom's shortest bond.", "A label such as O1 counts that element's sites, in the structure's order.", "r²SCAN binds monovalent Cu in oxides too weakly against divalent Cu and the metal, by about 0.1 eV for each Cu atom in our test against measurement. So it makes Cu₂O unstable against CuO and Cu, though the real one is stable.", "In our tests on oxides, the gap in r²SCAN with a U missed measured ones by 0.5 eV on average, and was about as often too wide as too narrow."], "caution": "Some of these results are doubtful; see the notes after them.", "values": {"magnetic_order": "antiferromagnetic", "kind_of_order_is_decided_in_this_method": false, "net_moment_μB_per_formula_unit": 0.0, "site_moments_μB": {"Co": [2.99, -2.99], "O1": [0.06, -0.06], "O3": [0.08, -0.08], "O5": [0.03, -0.03], "O6": [0.13, -0.13]}, "list_of_orders": [{"order": "the ground state's order (spins opposed in all of the Co–Co pairs at 4.89 Å, half at 5.13 Å and half at 6.56 Å)", "energy_meV_per_magnetic_atom": -38}, {"order": "spins opposed in none of the Co–Co pairs at 4.89 Å, half at 5.13 Å and half at 6.56 Å", "energy_meV_per_magnetic_atom": -37}, {"order": "spins opposed in all of the Co–Co pairs at 4.89 Å, all at 5.13 Å and all at 6.56 Å", "energy_meV_per_magnetic_atom": -16.0}, {"order": "spins opposed in all of the Co–Co pairs at 4.89 Å, all at 5.13 Å and none at 6.56 Å", "energy_meV_per_magnetic_atom": -15.2}, {"order": "parallel spins", "energy_meV_per_magnetic_atom": 0}]}, "structure": {"cell": {"a": 4.891, "b": 5.855, "c": 10.018, "beta": 95.84}, "sites": [["Cu", "2e", 0.1442, 0.25, 0.1925], ["Co", "2e", 0.4416, 0.25, 0.7055], ["P", "2e", 0.6059, 0.25, 0.4005], ["P", "2e", 0.9538, 0.25, 0.8917], ["O", "2e", 0.2533, 0.25, 0.8732], ["O", "2e", 0.2889, 0.25, 0.3652], ["O", "2e", 0.6562, 0.25, 0.552], ["O", "2e", 0.9056, 0.25, 0.041], ["O", "4f", 0.2233, 0.5554, 0.1816], ["O", "4f", 0.2716, 0.5369, 0.6623]], "relaxed_in": "r²SCAN+U (U = 2.3 eV on Co)", "starting_structure": "a calculated one from the Alexandria database"}, "ground_state": {"method": "r²SCAN+U", "program": "dft", "energy_above_hull_meV_per_atom": 77}, "notes_on_the_results": {"notes": ["By their coarse meshes of k-points, the list's energies can be several meV off.", "Spins are opposed in all of the Co–Co pairs at 4.89 Å and in half at 5.13 Å. The spins form (110) layers 1.4 to 2.3 Å apart, two up and two down.", "This is the lowest state found from 11 collinear starts. The list's distances and energies, per Co, are from rougher runs with fewer k-points, on the structure relaxed from parallel spins. With the full k-points, and relaxed only where that promised a gain, this state lies 38 meV per Co below parallel spins. Relaxing this order promised next to no gain, so its structure is the one to which the parallel start relaxed. The list leaves out further states, from −14.9 up.", "The electrons with a U may settle in several states, and this is the lowest that a search found in this cell."]}}